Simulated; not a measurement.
{"material": "amorphous Ti₃₅Al₃₄Hf₃₁ oxide", "family": "amorphous high-κ oxides", "design": {"base": "Al", "second": "Ti", "second_percent": 35, "third": "Hf", "third_percent": 31, "fourth": null, "fourth_percent": 0, "nitrogen": 0}, "nominal_atomic_percent": {"Al": 12.01, "Hf": 10.95, "O": 64.66, "Ti": 12.37}, "method": "The learned potential PET-MAD-S 1.6 cooled 6 melts of about 100 atoms (starting temperature 3600 to 4400 K) at 80 to 96 K/ps, with its pressure corrected to DFT's, to 45% of their starting temperature, and then to 300 K in a few ps. r²SCAN+rVV10 then relaxed each glass's atoms and volume at 0 K. Springs kept the hot anions from pairing. So fast a quench leaves more disorder than a real glass has, and the composition may really crystallise or unmix. VASP then calculated the cells in r²SCAN+rVV10 at one k-point, without spin. A cell counts as relaxed if no force is over 0.15 eV/Å. A learned potential proposes how the ions follow a strain or a field, and directions in which it slides are pinned. That can leave one cell's modulus a fifth too high. The moduli are Voigt's averages, an upper bound. Neighbours are counted within 1.32 times the cation's usual distance to its three nearest anions, and their means are over the cations. The mean bond length averages each kind of bond's median. The formation energy is from the elements' crystals and molecules, whose runs had their own cutoff and k-meshes, with no correction. The electrons' responses are plain r²SCAN's. The spectrum is of independent electrons on a finer mesh, with the empty bands raised by HSE06's shift. Tauc's line is fitted where α is 30,000 to 200,000 per cm, and no gap is given where it ends well below the cells' lowest transitions. The index is at 633 nm, from ε∞ in a finite field, with that spectrum's dispersion.", "check_against_measurements": {"summary": "Against measurements on dense films and bulk glasses of oxides and oxynitrides, this method's mean error, and its root-mean-square error in a change, were: density 1% low and 5% (45 cases); Young's modulus 18% low and 21% (29 cases); index 1% high and 3% (34 cases); dielectric constant κ 3% low and 37% (76 cases); Tauc gap 13% low and 23% (31 cases, and 1 with no value). Over amorphous materials of all sorts, they were 1% high and 2% for 50 bond lengths, and 1% high and 13% for 53 coordination numbers. No formation energy or thermal conductivity was compared.", "properties": {"density": {"bar": "met", "least_change_taken_as_resolved": "12%"}, "Young's modulus": {"bar": "missed, with an error in a change of 21% (23% among films), against a bar of 11% and 64% for predicting no change", "least_change_taken_as_resolved": "26%"}, "refractive index": {"bar": "missed, with an error in a change of 4.1% among films, against a bar of 3.5% and 19% for predicting no change", "least_change_taken_as_resolved": "7%"}, "dielectric constant κ": {"bar": "missed, with an error in a change of 37% (45% among films), against a bar of 15% and 90% for predicting no change", "least_change_taken_as_resolved": "57%"}, "Tauc gap": {"bar": "missed, with an error in a change of 23%, against a bar of 9% and 39% for predicting no change", "least_change_taken_as_resolved": "26%"}, "mean bond length": {"bar": "missed, with an error in a change of 2.7% among films, against a bar of 2% and 22% for predicting no change", "least_change_taken_as_resolved": "4%"}, "mean coordination number": {"bar": "missed, with an error in a change of 13% (15% among films), against a bar of 10% and 69% for predicting no change", "least_change_taken_as_resolved": "17%"}}}, "density_g_per_cm3": {"mean": 5.678, "standard_error": 0.053, "cells": 6}, "youngs_modulus_gpa": {"mean": 142.817, "standard_error": 6.737, "cells": 6}, "refractive_index": {"mean": 2.077, "standard_error": 0.015, "cells": 4}, "static_dielectric_constant": {"mean": 17.886, "standard_error": 0.557, "cells": 4}, "tauc_gap_ev": {"mean": 4.234, "standard_error": 0.059, "cells": 4}, "mean_coordination": {"mean": 5.571, "standard_error": 0.053, "cells": 6}, "mean_bond_length_angstrom": {"mean": 1.97, "standard_error": 0.004, "cells": 6}, "formation_energy_ev_per_atom": {"mean": -3.402, "standard_error": 0.005, "cells": 6}, "reuss_lower_bound_on_youngs_modulus_gpa": 131.296, "neighbours": {"Al": {"O": {"number": 4.75, "median_distance_angstrom": 1.823}}, "Hf": {"O": {"number": 6.621, "median_distance_angstrom": 2.118}}, "O": {"Al": {"number": 0.881, "median_distance_angstrom": 1.823}, "Hf": {"number": 1.126, "median_distance_angstrom": 2.118}, "Ti": {"number": 1.036, "median_distance_angstrom": 1.934}}, "Ti": {"O": {"number": 5.432, "median_distance_angstrom": 1.934}}}, "spectrum": {"note": "Near and below the gap it includes the defect states that so fast a quench leaves.", "photon_energy_ev": [3.2, 3.7, 4.2, 4.7, 5.2, 5.7, 6.2, 6.7, 7.2], "epsilon_2": [0.0, 0.0, 0.018, 0.391, 1.473, 2.685, 3.196, 3.272, 3.495]}, "notes_on_the_results": {"remarks": ["HSE06's highest filled and lowest empty levels at Γ, which may be a defect's, lie 4.11, 4.42, 4.24, 4.28 eV apart in the cells. It puts the six levels on each side of the gap 1.25 eV further apart, on average, than r²SCAN does.", "Tauc's line is fitted to the cells' mean r²SCAN spectrum of independent electrons, raised by that much, where α is 30,000 to 200,000 cm⁻¹. α first reaches 10,000 cm⁻¹ at 4.45 eV and 100,000 cm⁻¹ at 5.05 eV.", "The cells' own indices are 2.099, 2.053, 2.047, 2.107, and those cells' mean density is 5.677 g/cm³."]}, "run_times": ["melt and quench on the learned potential PET-MAD-S 1.6 (with VASP's single points, to correct its pressure), 6 runs (99 to 102 atoms): 3,635 to 12,279 s each on 4 vCPUs (AMD EPYC, Intel Xeon).", "r²SCAN+rVV10 relaxation in VASP, 6 runs (99 to 102 atoms): 339 to 2,996 s each on 16 vCPUs (AMD EPYC, Intel Xeon).", "r²SCAN response to a field in VASP, 4 runs (99 to 102 atoms): 1,204 to 2,258 s each on 16 vCPUs (AMD EPYC, Intel Xeon).", "r²SCAN+rVV10 force constants in VASP, 4 runs (99 to 102 atoms): 732 to 1,026 s each on 16 vCPUs (AMD EPYC).", "r²SCAN+rVV10 elastic constants in VASP, 6 runs (99 to 102 atoms): 753 to 1,406 s each on 16 vCPUs (AMD EPYC, Intel Xeon).", "HSE06 levels in VASP, 4 runs (99 to 102 atoms): 154 to 388 s each on 16 vCPUs (AMD EPYC, Intel Xeon).", "r²SCAN optical spectrum in VASP, 4 runs (99 to 102 atoms): 521 to 1,048 s each on 16 vCPUs (AMD EPYC, Intel Xeon)."]}